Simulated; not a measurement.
{"formula": "Sr3PtP4", "space_group": "Immm", "property": "plasma frequency and Fermi velocity", "method": {"name": "r²SCAN", "program": "The DFT code and BoltzTraP2 26.3.1", "known_error": "In our tests on 28 metals, its plasma frequencies missed the measured ones by 13% in the median and were mostly too high, most of all in the magnets Fe and FeSn, at 1.7 and 2.6 times the measured."}, "notes": ["BoltzTraP2 interpolated the bands from 484 irreducible k-points. The sums over the Fermi surface are at 300 K, without spin–orbit coupling. The plasma frequency is Drude's, unscreened. All electrons are taken to have one mean free path λ, which isn't calculated. Correlations that make electrons heavier are left out."], "structure": {"cell": {"a": 4.704, "b": 5.466, "c": 15.168}, "sites": [["Sr", "2a", 0, 0, 0], ["Sr", "4j", 0.5, 0, 0.3105], ["Pt", "2c", 0.5, 0.5, 0], ["P", "8l", 0, 0.2945, 0.3819]], "relaxed_in": "r²SCAN", "starting_structure": "a calculated one from the Alexandria database"}, "values": {"plasma_frequency_eV": 1.63, "rms_fermi_velocity_1e5_m_per_s": 3.77, "resistivity_times_mean_free_path_1e-16_ohm_m2": 76.4, "lowest_plasma_frequency_eV": 0.54, "highest_plasma_frequency_eV": 2.37, "resistivity_times_mean_free_path_along_best_axis_1e-16_ohm_m2": 39.3, "resistivity_times_mean_free_path_along_worst_axis_1e-16_ohm_m2": 428}, "ground_state": {"method": "r²SCAN", "program": "dft", "energy_above_hull_meV_per_atom": 48, "magnetic_order": "none"}, "notes_on_the_results": {"notes": ["The plasma frequency is 2.37 eV along b, 1.43 along a and 0.54 along c, with a root mean square of 1.63. On their own k-mesh, these sums have 0.17 states per eV and atom at the Fermi level.", "The resistivity times λ is 39.3 × 10⁻¹⁶ Ω m² along b, 87.2 along a and 428 along c, with a harmonic mean of 76.4."]}, "run_times": {"this_property": ["r²SCAN single point with band energies (8 atoms, 240 k-points, bands at 80 k-points): 16 s on 4 vCPUs (AMD EPYC).", "r²SCAN single point with band energies, 4 runs (8 atoms, 240 k-points): from 9 s (bands at 192 k-points) to 14 s (bands at 320 k-points) on 16 vCPUs (AMD EPYC), summing to 43 s.", "BoltzTraP2, band interpolation and Boltzmann transport, 3 runs (8 atoms, 2 bands): from 3 s (80 irreducible k-points) to 4 s (484 irreducible k-points) on 4 vCPUs (AMD EPYC), summing to 10 s.", "Together these used 13 vCPU-minutes."]}}